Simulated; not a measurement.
{"formula": "Ag2In2TeS3", "space_group": "C2", "property": "Raman spectrum", "method": {"name": "harmonic modes at Γ, from force constants by displacements in r²SCAN+rVV10, and Born charges and Raman tensors by perturbation theory in r²SCAN, with Placzek's formula for a powder's areas at 532 nm and 300 K, off resonance", "program": "The DFT code, with our own scripts for the modes, their symmetries and their areas", "known_error": "In our tests on 40 insulators, half of 110 measured Raman lines were met within 1.4%, and nine in ten within 7%; the line of largest area was the one that is measured strongest in 8 of 10 crystals (whose spectra we took from memory), and no efficiency was set against a measured one."}, "notes": ["Strongest means of largest area. Widths aren't calculated, and a narrow line may stand taller.", "Only a few kinds of bond are examined in naming a mode's motion, so it may also stretch others.", "The values leave out spin–orbit coupling.", "The remaining notes are on the crystal's structure and ground state.", "r²SCAN+rVV10 puts Cu's and Ag's filled d levels too high, so such a compound's gap is typically 0.6 to 1.1 eV too narrow, and can close."], "caution": "Some of these results are doubtful; see the notes after them.", "values": {"lines_allowed_by_symmetry": 21, "strongest_line_cm-1": 267, "strongest_line_percent_of_area": 30, "strongest_line_efficiency_1e-9_per_cm_per_sr": 5100, "total_efficiency_1e-9_per_cm_per_sr": 17000, "lines": [{"frequency_cm-1": 21, "symmetry": "B", "area_percent_of_strongest": null, "kinetic_energy_and_motion": "Ag 70%"}, {"frequency_cm-1": 32, "symmetry": "A", "area_percent_of_strongest": null, "kinetic_energy_and_motion": "Ag 74%"}, {"frequency_cm-1": 49, "symmetry": "B", "area_percent_of_strongest": null, "kinetic_energy_and_motion": "Ag 52%, In 33%"}, {"frequency_cm-1": 55, "symmetry": "A", "area_percent_of_strongest": 3, "kinetic_energy_and_motion": "Ag 72%, In 17%"}, {"frequency_cm-1": 64, "symmetry": "B", "area_percent_of_strongest": "<1", "kinetic_energy_and_motion": "In 52%, Ag 24%, Te 16%"}, {"frequency_cm-1": 69, "symmetry": "A", "area_percent_of_strongest": "<1", "kinetic_energy_and_motion": "In 61%, Ag 29%"}, {"frequency_cm-1": 101, "symmetry": "A", "area_percent_of_strongest": 6, "kinetic_energy_and_motion": "Ag 53%, In 25%, Te 19%"}, {"frequency_cm-1": 122, "symmetry": "B", "area_percent_of_strongest": 3, "kinetic_energy_and_motion": "In 47%, Ag 40%"}, {"frequency_cm-1": 127, "symmetry": "B", "area_percent_of_strongest": 18, "kinetic_energy_and_motion": "Te 60%, Ag 35%"}, {"frequency_cm-1": 136, "symmetry": "A", "area_percent_of_strongest": 2, "kinetic_energy_and_motion": "In 65%, Ag 25%"}, {"frequency_cm-1": 173, "symmetry": "A", "area_percent_of_strongest": 74, "kinetic_energy_and_motion": "In 52%, Te 44%"}, {"frequency_cm-1": 174, "symmetry": "B", "area_percent_of_strongest": 19, "kinetic_energy_and_motion": "Te 52%, In 42%"}, {"frequency_cm-1": 211, "symmetry": "B", "area_percent_of_strongest": 27, "kinetic_energy_and_motion": "S 82%; stretches Ag–S"}, {"frequency_cm-1": 214, "symmetry": "A", "area_percent_of_strongest": 22, "kinetic_energy_and_motion": "S 83%; stretches Ag–S"}, {"frequency_cm-1": 226, "symmetry": "B", "area_percent_of_strongest": 7, "kinetic_energy_and_motion": "S 96%; stretches Ag–S"}, {"frequency_cm-1": 267, "symmetry": "A", "area_percent_of_strongest": 100, "kinetic_energy_and_motion": "S 90%; stretches In–S and Ag–S"}, {"frequency_cm-1": 272, "symmetry": "B", "area_percent_of_strongest": 28, "kinetic_energy_and_motion": "S 78%, In 20%; stretches In–S and Ag–S"}, {"frequency_cm-1": 289, "symmetry": "A", "area_percent_of_strongest": 15, "kinetic_energy_and_motion": "S 85%; stretches In–S and Ag–S"}, {"frequency_cm-1": 306, "symmetry": "A", "area_percent_of_strongest": 3, "kinetic_energy_and_motion": "S 86%; stretches In–S"}, {"frequency_cm-1": 309, "symmetry": "B", "area_percent_of_strongest": 2, "kinetic_energy_and_motion": "S 89%; stretches In–S"}, {"frequency_cm-1": 315, "symmetry": "B", "area_percent_of_strongest": 2, "kinetic_energy_and_motion": "S 93%; stretches In–S"}], "optical_modes_by_where_symmetry_allows_them": {"Raman and infrared": "10A + 11B"}, "mean_electronic_permittivity": 7.42}, "structure": {"cell": {"a": 13.012, "b": 5.93, "c": 6.091, "beta": 116.75}, "sites": [["Ag", "4c", 0.1423, 0, 0.8636], ["In", "4c", 0.1276, 0.4635, 0.3885], ["Te", "2a", 0, 0.7439, 0], ["S", "2b", 0, 0.2295, 0.5], ["S", "4c", 0.2488, 0.2185, 0.2667]], "relaxed_in": "r²SCAN+rVV10", "starting_structure": "a calculated one, made by putting other elements into a structure from the Materials Project or the Crystallography Open Database and relaxing it with the learned potential PET-OMat"}, "ground_state": {"method": "r²SCAN+rVV10", "program": "dft", "energy_above_hull_meV_per_atom": 43, "magnetic_order": "none"}, "notes_on_the_results": {"notes": ["Its lines under 50 cm⁻¹ aren't counted among the strongest, in the shares or in the efficiencies. They lie close to the laser's own line, and their areas go nearly as the inverse square of an unsure frequency. As calculated, and in percent of the strongest line above 50 cm⁻¹, those areas are 5 at 21, 4 at 32 and 6 at 49 cm⁻¹.", "The line at 173 cm⁻¹ is 74% as strong as the strongest, so the calculation's error could make them change places.", "In the vibration at 267 cm⁻¹, with the largest move of an atom taken as 0.1 Å, the first-order changes of length include +0.02 to +0.07 Å for In–S (2.48 to 2.50 Å long) and −0.05 to −0.03 Å for Ag–S (2.54 to 2.56 Å long, and changing most at 2.55).", "For the three strongest lines above 50 cm⁻¹, the sites with at least 15% of the kinetic energy are: S1 (48%) and S2 (42%) in the A line at 267 cm⁻¹; In (52%) and Te (44%) in the A line at 173 cm⁻¹; S2 (72%) and In (20%) in the B line at 272 cm⁻¹. An element's sites are numbered in the structure's order.", "With a least direct gap of only 0.73 eV in r²SCAN+rVV10, the Raman strengths are rough, and in our test a gap of 1.2 eV gave ZnO the wrong strongest line. They grow fast as a gap narrows, so any error in the gap shows in them, and a laser of 2.33 eV that is near the real gap, or above it, gives other strengths, by resonance.", "Polar modes are given at their transverse frequencies, with only the Raman area that is scattered within about 15 cm⁻¹ of those. Their longitudinal and oblique waves scatter at other frequencies, up to 336 cm⁻¹, and are left out of the lines, the total and the shares.", "A separate calculation of its harmonic spectrum, by frozen waves, found no imaginary mode at its own wavevectors."]}, "run_times": {"this_property": ["r²SCAN+rVV10 finite-difference Γ-point phonons with their ground state (8 atoms, 200 k-points): 2.0 min on 16 vCPUs (AMD EPYC).", "r²SCAN DFPT permittivity and Born charges with their ground state (8 atoms, 200 k-points, further k-points of its own for the field's response): 75 s on 16 vCPUs (AMD EPYC).", "r²SCAN DFPT Raman tensors and χ⁽²⁾ with their ground state (8 atoms, 4×4×4 k-mesh, 7×7×7 k-mesh for the density and further k-points of its own for the field's response): 12 min on 16 vCPUs (AMD EPYC).", "Together these used 4.1 vCPU-hours."]}}